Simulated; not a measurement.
{"step": "COOH* → CO2* + H*", "face": "Ir(111)", "about": "Part of a network of reactions for the thermal atomic layer deposition of Ir on itself. The slab was cut from the crystal at rev-vdW-DF2's lattice (a = 3.859 Å), and is 11.1 Å thick, with its lowest 67% of atoms held. In rev-vdW-DF2's tests of this slab with Cl, CO and an adatom, a finer k-mesh than the energies' moved an energy of adsorption by up to 0.02 eV (1.0%), a wider cell (where the site was the same) by 0.05 eV (2.3%), and more held layers by 0.06 eV (2.9%), where the percentages are of those energies' mean size.", "method": "Plane-wave PAW DFT in our DFT code. rev-vdW-DF2 made the structures and vibrations, from starts that learned potentials proposed, and r²SCAN+rVV10, optB88-vdW and RPBE are single points on those structures. optB88-vdW is close kin to rev-vdW-DF2, so their agreement shows little, and RPBE has no dispersion, so it binds large fragments too weakly. A star marks what is adsorbed. Each fragment is alone in its cell on a clean face, where a film that grows is crowded and rough. Energies are electronic, with no zero-point energy unless they say so. The slab is Ir96, with its lowest 64 atoms held, in a cell of 1.03 nm² by 27.5 Å, with a dipole correction. Its k-mesh is 2×2 shifted for structures and 3×3 shifted for energies, which are extrapolated from a Gaussian smearing of 0.2 eV. Each energy had a search for lower electronic states. rev-vdW-DF2's also tested for a magnet, and the other methods have spin only where it found one. Wavenumbers are with the slab held still, so by the reduced mass the stretch of a bond to one of its atoms is too low, by up to about half where that atom is much the lighter. Reactants and products are each at their lowest found, and apart, from runs that aren't among those timed here. Atoms count as bonded within 1.22 times the sum of their covalent radii plus 0.1 Å, and hollows of different stacking aren't told apart.", "search": "The learned potential PET-MAD began 18 scans and 40 guesses with the bonds half made, and refined the lowest, which it also tried at 24 other places. DFT tried 2 of the lowest paths, and a lower one may exist. Moves between sites and conformers are taken to be faster than the step. One calculator jumped between all these structures, which is the likely cause of any warning on its trajectory's energy.", "known_errors": ["Against 15 barriers of small molecules on Ru, Rh, Ir and NiAl, derived from measurements (three are those of functionals that match molecular beams, one of them RPBE), the mean absolute error was 0.41 eV (46% of the mean size) in rev-vdW-DF2, 0.50 (55%) in r²SCAN+rVV10, 0.35 (39%) in optB88-vdW and 0.16 (18%) in RPBE. On average rev-vdW-DF2 put the 7 from the gas 0.56 eV (77%) too low, the 5 splittings on the surface 0.29 eV (31%) too low and the 3 recombinations 0.28 eV (22%) too high. In rev-vdW-DF2, 29 differences between them of over 0.2 eV (0.87 on average) were 58% off, and 86% had the right sign. So rev-vdW-DF2 missed our pass mark (0.2 eV and 25%, with differences under 50% off and 85% right in sign). RPBE met it. Trends between faces are barely tested. No measured case had a halogen, a precursor or a large ligand, or was on Mo or a silicide.", "A random 162 steps were searched again on PET-MAD alone, about three times as hard and from another seed. In rev-vdW-DF2 its top was over 0.1 eV lower (about 14% of a typical barrier) in 24, and that much higher in 11. Only 10 of the lower ones were converged saddles that lead to the products, and those were at most 0.5 eV lower.", "As a test of the program alone, VASP made r²SCAN+rVV10 single points on the same structures for 1099 steps of smaller fragments without spin. Its barriers differed from our DFT code's by a mean 0.004 eV (0.6% of their mean size), and by at most 0.03."], "outcome": "The top is a saddle that was converged on DFT's forces, with a negative curvature along its mode. DFT relaxations from its two sides gave the structures before and after it. Those could stop at 0.05 eV/Å, so either may be a shelf and no true minimum.", "top_above_the_reactants_eV": {"rev-vdW-DF2": 1.01, "r²SCAN+rVV10": 1.11, "optB88-vdW": 1.03, "RPBE": 1.1, "range": "0.10 eV, 9% of their mean size (0.10 eV without RPBE)"}, "reaction_energy_eV": {"rev-vdW-DF2": 0.29, "r²SCAN+rVV10": 0.4, "optB88-vdW": 0.2, "RPBE": -0.15, "range": "0.55 eV, 212% of their mean size (0.20 eV without RPBE)", "signs": "differ, but only by RPBE's"}, "rates": {"about": "By transition-state theory, at kT/h over the highest in free energy of the top and the two sides, with no tunnelling, diffusion or count of equivalent paths. Where two fragments meet, a constant is per site, and is to be multiplied by both coverages. The adsorbate's atoms vibrate harmonically on a rigid slab, with imaginary modes and those under 50 cm⁻¹ raised to that, which understates the entropy of what is loosely bound.", "°C": [200, 300, 400], "forward": {"rev-vdW-DF2_zero_point_change_to_the_top_eV": -0.21, "rev-vdW-DF2_prefactor_over_the_top_at_300_°C_per_s": "5.3e+12", "log10_rate_constant_per_s": {"rev-vdW-DF2": [4.2, 5.7, 6.8], "r²SCAN+rVV10": [3.1, 4.8, 6.0], "optB88-vdW": [4.0, 5.6, 6.7], "RPBE": [3.2, 4.9, 6.1], "range": [1.1, 0.9, 0.8], "range_without_RPBE": [1.1, 0.9, 0.8]}}, "backward": {"rev-vdW-DF2_zero_point_change_to_the_top_eV": -0.07, "rev-vdW-DF2_prefactor_over_the_top_at_300_°C_per_s": "1.3e+10", "log10_rate_constant_per_s": {"rev-vdW-DF2": [3.3, 4.4, 5.2], "r²SCAN+rVV10": [3.3, 4.5, 5.3], "optB88-vdW": [2.1, 3.5, 4.4], "RPBE": [-2.4, -0.3, 1.2], "range": [5.7, 4.8, 4.1], "range_without_RPBE": [1.2, 1.0, 0.9]}}}, "in_rev-vdW-DF2": {"apart": {"COOH*": "O to 1 Ir; C to 1 Ir", "H*": "H to 1 Ir", "CO2*": "no bond to the slab"}, "along_the_path": {"before": {"eV_against_the_top_on_the_structures_mesh": -1.02, "parting_O3–H4_Å": 0.98, "bonded": "O to 1 Ir; C to 1 Ir"}, "top": {"eV_against_the_top_on_the_structures_mesh": 0.0, "parting_O3–H4_Å": 1.41, "bonded": "O to 1 Ir; C to 1 Ir; H to 1 Ir"}, "after": {"eV_against_the_top_on_the_structures_mesh": -0.65, "parting_O3–H4_Å": 3.05, "bonded": "O to 1 Ir; C to 1 Ir; H to 1 Ir"}}, "at_the_top": {"bonds_to_the_slab_Å": {"O1–Ir(s)": [2.16], "C2–Ir(s)": [2.05], "H4–Ir(s)": [1.81]}, "own_bonds_Å": {"O1–C2": 1.29, "C2–O3": 1.26}, "bader_charge_e": -0.38, "bader_charges_e": {"O1": -1.01, "C2": 1.4, "O3": -1.03, "H4": 0.26}, "work_function_eV": {"clean": 5.75, "with_it": 6.14}, "d_band_centre_of_the_bonded_atoms_when_clean_eV": -2.13, "largest_move_of_a_slab_atom_Å": 0.09, "wavenumbers_cm-1": "1262i 112 143 219 353 394 491 697 724 1031 1177 1486", "structure_Å": "O1 0.00 0.00 2.10; C2 -1.22 -0.34 1.87; O3 -1.96 -1.00 2.65; H4 -2.82 -1.60 1.72; Ir(s) 0.74 0.21 0.08; Ir(s) -1.98 0.20 0.05; Ir(s) -3.37 -2.16 0.09"}}, "run_times": ["a search for a fragment's poses with the learned potential PET-MAD (100 atoms): 265 s on 16 vCPUs (AMD EPYC).", "a search for a step's saddles with the learned potential PET-MAD (100 atoms): 768 s on 16 vCPUs (AMD EPYC).", "rev-vdW-DF2 search for a saddle and its ends in our DFT code, with the learned potential PET-MAD choosing the steps (100 atoms): 650 s on 16 vCPUs (AMD EPYC).", "rev-vdW-DF2 relaxation of a slab in our DFT code (96 atoms): 58 s on 16 vCPUs (AMD EPYC).", "rev-vdW-DF2 single point on a slab in our DFT code, with a search for lower electronic states, 3 runs (96 to 100 atoms): 30 to 507 s each on 16 vCPUs (AMD EPYC).", "r²SCAN+rVV10 single point on a slab in our DFT code, with a search for lower electronic states, 2 runs (96 to 100 atoms): 206 to 213 s each on 16 vCPUs (AMD EPYC).", "optB88-vdW single point on a slab in our DFT code, with a search for lower electronic states, 2 runs (96 to 100 atoms): 52 to 74 s each on 16 vCPUs (AMD EPYC).", "RPBE single point on a slab in our DFT code, with a search for lower electronic states, 2 runs (96 to 100 atoms): 39 to 51 s each on 16 vCPUs (AMD EPYC).", "rev-vdW-DF2 force constants of an adsorbate by finite differences in our DFT code (100 atoms): 547 s on 16 vCPUs (AMD EPYC)."]}